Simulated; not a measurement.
{"formula": "Ba3Ag4Ga2", "space_group": "C2/m", "property": "plasma frequency and Fermi velocity", "method": {"name": "r²SCAN", "program": "The DFT code and BoltzTraP2 26.3.1", "known_error": "In our tests on 28 metals, its plasma frequencies missed the measured ones by 13% in the median and were mostly too high, most of all in the magnets Fe and FeSn, at 1.7 and 2.6 times the measured."}, "notes": ["BoltzTraP2 interpolated the bands from 1640 irreducible k-points. The sums over the Fermi surface are at 300 K, without spin–orbit coupling. The plasma frequency is Drude's, unscreened. All electrons are taken to have one mean free path λ, which isn't calculated. Correlations that make electrons heavier are left out.", "These are the figures of the magnetic order that is given, and can change much with that order."], "caution": "The crystal's structure or ground state is in some doubt; see the notes after the results.", "structure": {"cell": {"a": 12.277, "b": 4.734, "c": 9.369, "beta": 100.77}, "sites": [["Ba", "2a", 0, 0, 0], ["Ba", "4i", 0.3298, 0, 0.333], ["Ag", "4i", 0.0571, 0, 0.3825], ["Ag", "4i", 0.2834, 0, 0.9358], ["Ga", "4i", 0.3955, 0, 0.7176]], "relaxed_in": "r²SCAN", "starting_structure": "a calculated one from the Alexandria database"}, "values": {"plasma_frequency_eV": 2.94, "rms_fermi_velocity_1e5_m_per_s": 3.93, "resistivity_times_mean_free_path_1e-16_ohm_m2": 25.2, "lowest_plasma_frequency_eV": 2.31, "highest_plasma_frequency_eV": 3.48, "resistivity_times_mean_free_path_along_best_axis_1e-16_ohm_m2": 20.4, "resistivity_times_mean_free_path_along_worst_axis_1e-16_ohm_m2": 33.7, "spin_polarisation_of_current_percent": -23}, "ground_state": {"method": "r²SCAN", "program": "dft", "energy_above_hull_meV_per_atom": 72, "magnetic_order": "ferromagnetic", "kind_of_order_is_decided_in_this_method": false}, "notes_on_the_results": {"notes": ["The plasma frequency is 3.48 eV along b, 2.90 at 19° from [10−1] and 2.31 at 3° from [101], with a root mean square of 2.94.", "The resistivity times λ is 20.4 × 10⁻¹⁶ Ω m² along b, 24.7 at 11° from [10−1] and 33.7 at 5° from [101], with a harmonic mean of 25.2.", "The mean plasma frequency is 1.83 eV for the majority spin and 2.30 eV for the minority spin, which add in squares. In these sums the two spins have 0.31 and 0.32 states per eV and atom, with root-mean-square velocities of 3.48 and 4.33 × 10⁵ m/s. With one relaxation time, the current's spin polarisation is 23%, in favour of the minority spin.", "The remaining notes are on the crystal's structure and ground state.", "The magnetic order is undecided, since a rougher run with opposed spins, which are slight within the atomic spheres, ended near or below parallel spins and wasn't followed up. DFT often gives a metal weak moments that the real one lacks, so this one's may not be real."]}, "run_times": {"this_property": ["r²SCAN single point with band energies, 9 runs (9 atoms, 384 k-points, spin-polarised): from 28 s (bands at 86 k-points) to 63 s (bands at 644 k-points) on 16 vCPUs (AMD EPYC), summing to 7.6 min.", "BoltzTraP2, band interpolation and Boltzmann transport, 4 runs (9 atoms, 12 bands): from 5 s (86 irreducible k-points) to 13 s (1,640 irreducible k-points) on 4 vCPUs (AMD EPYC), summing to 29 s.", "Together these used 2.1 vCPU-hours."]}}